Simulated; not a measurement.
{"formula": "Mg6ZnGa5", "space_group": "Cmmm", "property": "plasma frequency and Fermi velocity", "method": {"name": "r²SCAN", "program": "The DFT code and BoltzTraP2 26.3.1", "known_error": "In our tests on 28 metals, its plasma frequencies missed the measured ones by 13% in the median and were mostly too high, most of all in the magnets Fe and FeSn, at 1.7 and 2.6 times the measured."}, "notes": ["The sums over the Fermi surface are at 300 K, without spin–orbit coupling. The plasma frequency is Drude's, unscreened. All electrons are taken to have one mean free path λ, which isn't calculated. Correlations that make electrons heavier are left out."], "caution": "Some of these results are doubtful; see the notes after them.", "structure": {"cell": {"a": 4.237, "b": 12.734, "c": 8.109}, "sites": [["Mg", "4k", 0, 0, 0.2529], ["Mg", "8n", 0, 0.3334, 0.2439], ["Zn", "2b", 0.5, 0, 0], ["Ga", "2c", 0.5, 0, 0.5], ["Ga", "4i", 0, 0.16, 0], ["Ga", "4j", 0, 0.1705, 0.5]], "relaxed_in": "r²SCAN", "starting_structure": "a calculated one from the Alexandria database"}, "values": {"plasma_frequency_eV": 8.71, "rms_fermi_velocity_1e5_m_per_s": 12.8, "resistivity_times_mean_free_path_1e-16_ohm_m2": 8.78, "lowest_plasma_frequency_eV": 8.4, "highest_plasma_frequency_eV": 8.95, "resistivity_times_mean_free_path_along_best_axis_1e-16_ohm_m2": 8.51, "resistivity_times_mean_free_path_along_worst_axis_1e-16_ohm_m2": 9.08}, "ground_state": {"method": "r²SCAN", "program": "dft", "energy_above_hull_meV_per_atom": 55, "magnetic_order": "none"}, "notes_on_the_results": {"notes": ["The plasma frequency is 8.95 eV along a, 8.77 along b and 8.40 along c, with a root mean square of 8.71. On their own k-mesh, these sums have 0.32 states per eV and atom at the Fermi level.", "The resistivity times λ is 8.51 × 10⁻¹⁶ Ω m² along a, 8.77 along b and 9.08 along c, with a harmonic mean of 8.78.", "A check of the slopes at some points suggests that the interpolation makes the plasma frequency about 3% too low."]}, "run_times": {"this_property": ["r²SCAN single point with band energies, 23 runs (12 atoms, 216 k-points): from 9 s (bands at 68 k-points) to 57 s (bands at 2,287 k-points) on 16 vCPUs (AMD EPYC), summing to 13 min.", "BoltzTraP2, band interpolation and Boltzmann transport, 5 runs (12 atoms, 8 bands): from 16 s (1,158 irreducible k-points) to 79 s (2,906 irreducible k-points) on 4 vCPUs (AMD EPYC), summing to 2.6 min.", "BoltzTraP2, band interpolation and Boltzmann transport, 2 runs (12 atoms, 8 bands): 4.7 min (7,766 irreducible k-points) and 18 min (16,005 irreducible k-points) on 32 vCPUs.", "Together these used 16 vCPU-hours."]}}